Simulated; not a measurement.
{"formula": "Nb2Co2Ga", "space_group": "Immm", "property": "electric field gradients and quadrupole couplings", "method": {"name": "r²SCAN", "program": "dft", "known_error": "In our tests on 74 crystals, 83 quadrupole couplings of various elements lay typically 10% from the measured ones, and within 25% four times in five, though small ones can be far off."}, "notes": ["The gradients are for atoms at rest. Vzz is the tensor's principal value of largest size. A coupling is the size of eQVzz/h, for the isotope's tabulated quadrupole moment Q (Stone, IAEA, INDC(NDS)-0833, 2021).", "The remaining notes are on the crystal's structure and ground state.", "r²SCAN puts the magnetic metals Cr, Fe and Co too low in energy beside many of their compounds, so one that has been made can seem unstable, most of all where that element is among its competing phases."], "caution": "Some of these results are doubtful; see the notes after them.", "structure": {"cell": {"a": 3.887, "b": 4.982, "c": 7.309}, "sites": [["Nb", "4i", 0, 0, 0.2954], ["Co", "4g", 0, 0.2706, 0], ["Ga", "2b", 0, 0.5, 0.5]], "relaxed_in": "r²SCAN", "starting_structure": "a calculated one from the Alexandria database"}, "values": {"sites": {"Nb": {"Vzz_1e21_V_per_m2": -2.35, "asymmetry": 0.61, "isotope": "93Nb", "quadrupole_coupling_size_MHz": 18.2, "highest_NQR_line_MHz": 2.94}, "Co": {"Vzz_1e21_V_per_m2": -3.07, "asymmetry": 0.75, "isotope": "59Co", "quadrupole_coupling_size_MHz": 31.1, "highest_NQR_line_MHz": 6.27}, "Ga": {"Vzz_1e21_V_per_m2": 7.82, "asymmetry": 0.72, "Vzz_axis": "along c", "isotope": "69Ga", "quadrupole_coupling_size_MHz": 32.3, "highest_NQR_line_MHz": 17.5}}}, "ground_state": {"method": "r²SCAN", "program": "dft", "energy_above_hull_meV_per_atom": 149, "magnetic_order": "none"}, "notes_on_the_results": {"notes": ["By Löwdin's projections, Ga's p orbital along the axis of Vzz holds 0.87 electrons, and the two across it 0.91 each on average. These counts move charge from anions to cations, so they compare only between sites with like neighbours, and to about 0.03 electron. In our tests an imbalance of under 0.2 electron followed the gradient poorly.", "At Nb and Co, a coarser mesh of k-points may change the gradient by up to a quarter, or by 0.04 × 10²¹ V/m² where it is small."]}, "run_times": {"this_property": ["r²SCAN single point with electric field gradients (5 atoms, 6,912 k-points): 22 s on 16 vCPUs (AMD EPYC).", "r²SCAN single point with electric field gradients (5 atoms, 3,072 k-points): 30 s on 4 vCPUs (AMD EPYC).", "r²SCAN single point (5 atoms, 1,280 k-points): 24 s on 4 vCPUs (AMD EPYC).", "Together these used 9.5 vCPU-minutes."]}}